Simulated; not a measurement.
{"formula": "Sr4NiO6", "space_group": "R-3c", "property": "surface energy and band edges", "of": {"face": "(1 0 -1 1)", "terminations": ["O, with Ni at 0.40 Å beneath it as cut", "O, with Sr at 0.35 Å beneath it as cut"]}, "method": {"name": "r²SCAN+U (U = 2.4 eV on Ni) on a slab", "program": "dft"}, "notes": ["The cut parts a slightly buckled plane of atoms, and a face that ends in the whole plane can have very different values.", "The cut breaks 23.9 Sr–O (2.43 to 2.70 Å) and 4.3 Ni–O (1.95 Å) bonds per nm², for the two new faces together.", "The slab's two sides differ, so its energy and stress are their means, and any pair of numbers is in the order of the terminations.", "With a U, the d or f electrons at a face may have several states, and no other was sought.", "The slab is bare and stoichiometric. A learned potential (PET-OMat) chose its cut.", "The remaining notes are on the crystal's structure and ground state.", "In a compound of low-spin Fe, Co or Ni without moments, the gap in r²SCAN+U can be too wide as well as too narrow."], "caution": "Some of these results are doubtful; see the notes after them.", "values": {"mean_surface_energy_J_per_m2": null, "ionisation_energy_eV": null, "electron_affinity_eV": null}, "structure": {"cell": {"a": 9.574, "c": 11.827}, "sites": [["Sr", "6a", 0, 0, 0.25], ["Sr", "18e", 0.3717, 0, 0.25], ["Ni", "6b", 0, 0, 0], ["O", "36f", 0.0244, 0.1775, 0.4051]], "relaxed_in": "r²SCAN+U (U = 2.4 eV on Ni)", "starting_structure": "a guess, made by putting other elements into another crystal's structure, and relaxing or resizing it with learned potentials", "slab": {"atoms": 66, "thickness_A": 20.4, "surface_cell": {"a": 6.79, "b": 6.79, "gamma": 90.3}}}, "ground_state": {"method": "r²SCAN+U", "program": "dft", "energy_above_hull_meV_per_atom": 18, "magnetic_order": "none"}, "notes_on_the_results": {"notes": ["As cut, the slab has an electric field inside, from a polar cut or from charge that passes between its sides, and it wasn't relaxed. Another termination of this face needn't have one. Such a field tilts a slab's levels, and makes its energy depend on its thickness. So its figures are unreliable, and none is given as a value."], "on_the_method": {"known_error": "None applies, since it gives no value."}}, "run_times": {"this_property": ["The learned potential PET-OMat, first guess at the structure, which DFT may not use (22 atoms): 8 s on 4 vCPUs (AMD EPYC).", "The learned potential PET-OMat, screening and relaxations of candidate slabs, 4 runs: from 54 s (at most 128 atoms, 1 face) to 3.9 min (at most 128 atoms, 12 faces) on 16 vCPUs (Intel Xeon), summing to 8.9 min.", "r²SCAN+U relaxation in a fixed cell, 7 runs (cell with vacuum): from 28 s (66 atoms, 6 k-points, 5 steps) to 5.4 min (132 atoms, 18 k-points, 6 steps) on 16 vCPUs (AMD EPYC), summing to 15 min.", "r²SCAN+U single point, 16 runs: from 16 s (66 atoms, 4 k-points, cell with vacuum) to 11 min (110 atoms, 48 k-points, cell with vacuum) on 16 vCPUs (AMD EPYC), summing to 37 min.", "r²SCAN+U single point, 3 runs (22 atoms): from 19 s (36 k-points) to 26 s (45 k-points) on 4 vCPUs (AMD EPYC), summing to 66 s.", "r²SCAN+U single point with band energies, 3 runs (bands at 17 k-points, cell with vacuum): from 89 s (110 atoms, 9 k-points) to 7.0 min (132 atoms, 32 k-points) on 16 vCPUs (AMD EPYC), summing to 11 min.", "r²SCAN+U single point with band energies, 2 runs (22 atoms, bands at 1 k-point): 12 s (3×3×3 k-mesh) and 14 s (32 k-points) on 4 vCPUs (AMD EPYC).", "HSE06 single point with band energies (22 atoms, 32 k-points, bands at 1 k-point): 29 s on 16 vCPUs (AMD EPYC).", "HSE06 single point, 3 runs (cell with vacuum): from 62 s (66 atoms, 4 k-points) to 8.1 min (88 atoms, 6 k-points) on 16 vCPUs (AMD EPYC), summing to 11 min.", "Together these used 22 vCPU-hours.", "These runs were for 6 cuts of its faces together."]}}